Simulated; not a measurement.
{"property": "capture of carriers at a defect's level", "host": "β-Si₃N₄", "formula": "Si3N4", "space_group": "P6_3/m", "defect": "C on a site of N next to C on a site of N", "symbol": "C_N–C_N", "level": "(0/-1)", "lies_on": "site 1 of N's 2 kinds (3 Si at a mean 1.73 Å in the crystal) and site 1 of N's 2 kinds (3 Si at a mean 1.73 Å in the crystal)", "series": ["Capture at the levels of C_N–C_N in β-Si₃N₄", "Capture at the (0/-1) level of C_N in β-Si₃N₄, alone and with a neighbouring defect"], "method": "Every value is calculated by DFT, and not measured, in our plane-wave PAW DFT code. Each is under its method's name: the screened hybrid HSE06; DD-r²SCAN, which is r²SCAN with a share of 1/ε∞ = 0.248 of unscreened exact exchange; the middle-range hybrid HISS; or plain r²SCAN, whose gap is too narrow. The cell has 168 sites, on r²SCAN's lattice, with one mean-value k-point and smooth cutoffs centred on 480 eV (HSE06 and HISS) and 510 eV (DD-r²SCAN and r²SCAN). Each charge's start came from a search of many sites, shapes and spins in r²SCAN and HSE06, on an earlier build. HSE06 relaxed those starts. To find two states that a downhill path joins, one charge's structure is then given the other charge and relaxed. Each method relaxed both states at those spins, and followed each along the line through the minima, with closed shells kept unpolarised. Lower electronic states were searched for at both minima's structures, and not at the other points. The points take a looser SCF tolerance than the default, which moved a test's energy by under 0.2 meV. Where the carrier leaves its orbital on the defect, the difference of the two curves is extended as a straight line. Levels have Kumagai and Oba's correction (Phys. Rev. B 89, 195205), and count from that method's own band edges. The ions beyond the cell are added, as a second vibration that a point charge displaces, to the relaxation energies, Huang–Rhys factors, light, barriers and cross-sections. Cross-sections follow Alkauskas, Yan and Van de Walle (Phys. Rev. B 90, 075202), on each method's anharmonic curves. All take HSE06's electron–phonon coupling with the bands within 26 meV of the edge, uncorrected for the cell's charge, and a point charge's Sommerfeld factor at HSE06's harmonic mean mass. That analysis is by our own code. There is no spin–orbit coupling, dispersion term, vibrational entropy or narrowing of the gap by vibrations.", "lab_check": {"result": "This kind missed most of the marks that were set before it was compared with measurements. Only its levels passed. The figures are HSE06's, mostly for Si, Ge and GaN, and no gate oxide or silicon nitride was checked.", "levels": "Passed in HSE06 and DD-r²SCAN, and missed in the other two. 55 of 57 were found, and missed by 0.13 eV on average (10% of the gap), and by up to 0.67. DD-r²SCAN's missed by 0.13, HISS's by 0.18 and r²SCAN's by 0.28. Differences within a host missed by 0.14 eV, which is 90% of their mean size, though those over 0.2 eV had the right sign in 93% of pairs. The only three in oxides (Ga₂O₃ and ZnO) were all about 0.4 eV too shallow (34 to 71% of their depth). HSE06's gaps of GaN and AlN are 8% too narrow, and the other hybrids' 5 to 16% too wide. Oxides' gaps may be further off.", "relaxation_energies": "Missed. 20 were too large by 0.17 eV on average (53% of the measured mean), as an offset and not a factor, and the other hybrids' were larger still. In GaN about 0.07 eV of that comes from how the measured ones are defined. Changes within a host were good to 28%, and those over 0.1 eV had the right sign in 96% of pairs. Ten phonon energies were 37% too low, largely as they leave out the ions beyond the cell.", "light": "Missed. All 16 energies were too low, by 0.45 eV on average (17%; DD-r²SCAN's missed by 12% and HISS's by 11%) and by up to 1.3 in ZnO, though changes over 0.2 eV within a host all had the right sign. Ten widths in GaN were within 11% on average, but their order was unreliable.", "cross_sections": "Missed badly. 30 of 44 got a value. The 16 that release under three times their relaxation energy were off by a median factor of 10, and by up to 10⁵. The other 14 were off by a median factor of about 6,000, and by up to 10¹⁰ or more, nearly all too low, as were all 7 at attractive centres.", "barriers": "Missed. The cross-sections' own had a value for only 11, which missed by 0.02 eV on average, or as much as their size. Of the 16 classical barriers on the curves, 8 were under 0.1 eV, and the rest were 0.12 to 2.3 eV. So a high barrier or a small cross-section here doesn't show that the real capture is slow."}, "known_error": "A random sample, of 69 levels of 25 defects, was repeated in HSE06 in a cell about twice as large, at one k-point. In gaps over 2 eV the levels moved by 0.3% of the gap on average, the relaxation energies by 1.5% of their mean and the barriers by 5% of theirs. In narrower gaps those were 1.3%, 7% and 27%, the last mostly in a few cases. Cross-sections typically moved under twofold, but at worst by over 10⁵ (in Ge). By the later, fuller set of those repeats, about one in nine distances between the minima, and one in seven Huang–Rhys factors, moved by 10% or more. Searching 26 crossings in all coordinates changed their barriers by about 20% of their mean, and lowered 5 by over 0.1 eV. In a small cell, VASP's HSE06 repeated 172 sums of the two relaxation energies to 0.3% of their mean in the wider gaps, and to 0.5% in the narrower. In one more it ended in another electronic state, and was 55% higher. A barrier that rests on an extended curve is rough. Searching 61 defects again, with three times the random moves, found a lower state at 7 of their 183 stable charges (4%).", "definitions": "Q is the mass-weighted distance along the straight line from the higher charge's minimum (x = 0) to the lower's (x = 1). A charge's relaxation energy is its energy at the other's structure above its own minimum. Its phonon energy is from the cell's curvature along Q about that minimum, and its Huang–Rhys factor counts the phonons in its relaxation. A barrier on the curves is the least classical energy at which the two states meet, with the carrier at its band's edge. Tunnelling or a crossing off the line can make a real activation energy far lower, and a repulsive centre's field adds to it. Marcus's is (released − λ)²/4λ, for the mean relaxation energy λ, where the two are within twofold. A capture is inverted if it releases more than the final charge's relaxation energy. Light's energies are vertical ones, between the level and that band's edge. They're given where they lie in the gap and both charges keep the carrier on the defect, and don't show that it glows. A width is at half height, for a Gaussian. It takes one vibration along the line for all those in the cell, and so is narrower than they would give wherever soft and stiff ones both take part. A cross-section is for direct capture by many phonons alone, into one final structure, and is the coefficient over √(3kT/m), with the density-of-states mass. It leaves out capture through excited or hydrogen-like states, other vibrations, Auger capture and light, so a real one can be far larger. The carrier is taken to be in its band, though many oxides trap holes by themselves. A host's atom between the sites, with an empty site beside it, has sometimes just swung aside by about 1 Å, with its bonds whole. A small v is a vacancy.", "notes_with_values_in_HSE06_unless_they_name_another_method": ["Some of these results are doubtful; see the notes after them."], "band_gap_eV": {"HSE06": 5.77, "DD-r²SCAN": 6.95, "HISS": 6.62, "r²SCAN": 4.99}, "level_above_valence_band_eV": {"HSE06": 3.94, "DD-r²SCAN": 4.33, "HISS": 4.44, "r²SCAN": 3.08}, "distance_between_the_minima_u½Å": {"HSE06": 2.64, "DD-r²SCAN": 2.62, "HISS": 2.64, "r²SCAN": 2.67}, "longest_move_of_an_atom_Å": {"HSE06": 0.48, "DD-r²SCAN": 0.48, "HISS": 0.48, "r²SCAN": 0.48}, "part_of_each_relaxation_energy_from_ions_beyond_the_cell_eV": 0.21, "states": [{"charge": 0, "net_spin_μB": 0, "structure_in_HSE06": "One C lies 0.61 Å from a 3-fold site of N, with 1 C at 1.68 Å and 3 Si at 1.88 Å. One C lies 0.61 Å from a 3-fold site of N, with 1 C at 1.68 Å and 3 Si at 1.88 Å. Those two atoms are 1.68 Å apart.", "relaxation_energy_eV": {"HSE06": 2.13, "DD-r²SCAN": 2.1, "HISS": 2.27, "r²SCAN": 1.85}, "phonon_energy_meV": {"HSE06": 88, "DD-r²SCAN": 84, "HISS": 89, "r²SCAN": 81}, "Huang_Rhys_factor": {"HSE06": 24.0, "DD-r²SCAN": 24.0, "HISS": 25.0, "r²SCAN": 22.0}}, {"charge": -1, "net_spin_μB": 1, "structure_in_HSE06": "One C lies on a 3-fold site of N, with 3 Si at 1.78 Å. One C lies on a 3-fold site of N, with 3 Si at 1.78 Å. Those two atoms are 2.64 Å apart.", "relaxation_energy_eV": {"HSE06": 2.21, "DD-r²SCAN": 2.49, "HISS": 2.51, "r²SCAN": 2.28}, "phonon_energy_meV": {"HSE06": 48, "DD-r²SCAN": 50, "HISS": 51, "r²SCAN": 47}, "Huang_Rhys_factor": {"HSE06": 43.0, "DD-r²SCAN": 47.0, "HISS": 47.0, "r²SCAN": 45.0}}], "electron_capture": {"reaction": "C_N–C_N(0) + e⁻ → C_N–C_N(-1)", "centre": "neutral", "energy_released_eV": {"HSE06": 1.83, "DD-r²SCAN": 2.62, "HISS": 2.19, "r²SCAN": 1.91}, "barrier_rests_on_an_extended_curve_in": "HSE06, DD-r²SCAN, HISS and r²SCAN", "barrier_on_the_curves_eV": {"HSE06": 0.06, "DD-r²SCAN": 0.0, "HISS": 0.04, "r²SCAN": 0.04}, "Marcus's_barrier_eV": {"HSE06": 0.01, "DD-r²SCAN": 0.01, "HISS": 0.0, "r²SCAN": 0.0}, "emitted_light_eV": {"DD-r²SCAN": 0.13}, "absorbed_light_that_frees_the_carrier_eV": {"HSE06": 3.95, "DD-r²SCAN": 4.73, "HISS": 4.46, "r²SCAN": 3.76}, "direct_multiphonon_cross_section_at_300_K_cm²": {"HSE06": 8.4e-20, "DD-r²SCAN": 2.8e-19, "HISS": 1.2e-19, "r²SCAN": 1e-19}, "its_range_among_the_hybrids_in_decades": 0.5, "in_HSE06": {"coupling_eV_per_u½Å": 0.0002, "coupling_taken_at": "C_N–C_N(-1)", "Sommerfeld_factor_at_300_K": 1.0, "coefficient_at_300_K_cm³_per_s": 1.2e-12, "cross_section_cm²": {"150 K": 1.1e-19, "450 K": 7.5e-20}, "its_activation_energy_near_300_K_eV": -0.01}}, "hole_capture": {"reaction": "C_N–C_N(-1) + h⁺ → C_N–C_N(0)", "centre": "attractive", "energy_released_eV": {"HSE06": 3.94, "DD-r²SCAN": 4.33, "HISS": 4.44, "r²SCAN": 3.08}, "barrier_on_the_curves_eV": {"HSE06": "not found, as the level stops moving", "DD-r²SCAN": "not found, as the level stops moving", "HISS": "not found, as the level stops moving", "r²SCAN": "not found, as the level stops moving"}, "Marcus's_barrier_eV": {"HSE06": 0.36, "DD-r²SCAN": 0.45, "HISS": 0.44, "r²SCAN": 0.12}, "emitted_light_eV": {"HSE06": 1.81, "DD-r²SCAN": 2.23, "HISS": 2.16, "r²SCAN": 1.23}, "its_width_at_0_K_eV": {"HSE06": 0.58, "DD-r²SCAN": 0.6, "HISS": 0.61, "r²SCAN": 0.54}, "absorbed_light_that_frees_the_carrier_eV": {"DD-r²SCAN": 6.82}, "no_cross_section": "The curves give none."}, "agreement_between_methods": {"the_level_lies": {"in the gap's upper half": "HSE06, DD-r²SCAN, HISS and r²SCAN"}, "the_electron's_capture_is": {"not inverted": "HSE06, HISS and r²SCAN", "inverted": "DD-r²SCAN"}, "the_hole's_capture_is": {"inverted": "HSE06, DD-r²SCAN, HISS and r²SCAN"}, "range_of_λ_among_the_hybrids_as_percent_of_its_mean": 10}, "atoms_in_HSE06": {"orbital_that_takes_the_carrier": "By Löwdin's projections at x = 0.4 and one k-point, which can make like atoms differ, it has 33% on C1 (mostly p) and 33% on C2 (mostly p), and 1% on the half of the atoms that is furthest from the defect.", "bonds_and_near_distances_that_change_most_Å_from_0_to_-1": ["C1–C2 1.680 → 2.644", "Si6–C2 1.881 → 1.783", "Si5–C2 1.881 → 1.783", "Si4–C2 1.881 → 1.783", "Si3–C1 1.881 → 1.783", "Si2–C1 1.881 → 1.783"], "columns": "atom | place at x = 0, in Å from the defect's middle | move to x = 1, in Å | moments at x = 0 and 1, in μB | Bader charges likewise", "nearest_atoms": ["C1 | 0.00 0.00 0.84 | 0.00 0.00 0.48 | 0.00 0.32 | -2.14 -2.55", "C2 | 0.00 0.00 -0.84 | 0.00 0.00 -0.48 | 0.00 0.32 | -2.14 -2.55", "Si1 | -0.21 -1.79 1.38 | 0.00 0.02 0.04 | 0.00 0.04 | 3.11 3.13", "Si2 | 1.65 0.72 1.38 | -0.02 -0.01 0.04 | 0.00 0.04 | 3.10 3.13", "Si3 | -1.45 1.07 1.38 | 0.02 -0.01 0.04 | 0.00 0.04 | 3.10 3.13", "Si4 | -1.45 1.07 -1.38 | 0.02 -0.01 -0.04 | 0.00 0.04 | 3.11 3.13", "Si5 | 1.65 0.72 -1.38 | -0.02 -0.01 -0.04 | 0.00 0.04 | 3.11 3.13", "Si6 | -0.21 -1.79 -1.38 | 0.00 0.02 -0.04 | 0.00 0.04 | 3.10 3.13", "N1 | 0.00 0.00 4.25 | 0.00 0.00 0.08 | 0.00 0.02 | -2.39 -2.39"]}, "curves_in_HSE06": {"columns": "x | Q in u½Å | the cell's energy in eV above its own minimum, of C_N–C_N(0) | of C_N–C_N(-1). Brackets mark a point that the curve leaves out, as one charge's electrons are changing their state there or before it, and a dash one that wasn't obtained.", "points": ["-0.45 | -1.20 | 2.679 | –", "-0.37 | -0.97 | 1.462 | –", "-0.27 | -0.70 | 0.633 | –", "-0.19 | -0.51 | 0.293 | (2.531)", "0.00 | 0.00 | 0.000 | (1.999)", "0.20 | 0.53 | 0.174 | 1.404", "0.40 | 1.06 | 0.543 | 0.801", "0.60 | 1.59 | 0.985 | 0.343", "0.80 | 2.11 | 1.450 | 0.081", "1.00 | 2.64 | 1.921 | 0.000", "1.26 | 3.33 | 2.532 | 0.119", "1.59 | 4.20 | 3.337 | 0.574", "1.94 | 5.13 | 4.298 | 1.396", "2.30 | 6.07 | 5.506 | 2.620"]}, "host_crystal": {"primitive_cell_Å": ["0.0000 0.0000 -2.9061", "3.8027 -6.5865 0.0000", "-7.6055 0.0000 0.0000"], "supercell_matrix": [[0, 2, 1], [0, 1, -1], [-4, -1, 0]], "nearest_image_Å": 13.2, "means_over_directions_in_r²SCAN": {"optical_permittivity": 4.02, "static_permittivity": 7.75, "mean_longitudinal_optical_phonon_meV": 130}, "masses_of_one_band_and_valley_in_HSE06": {"electron": {"density_of_states": 0.71, "harmonic_mean": 0.47}, "hole": {"density_of_states": 1.0, "harmonic_mean": 0.96}}}, "notes_on_the_results": {"notes_with_values_in_HSE06_unless_they_name_another_method": ["At the other charge's structure C_N–C_N(0) has a lower electronic state than the one whose values are given: by 0.15 eV in DD-r²SCAN (net spin 0 μB) and 0.17 eV in HISS (net spin 0 μB).", "C_N–C_N(-1) is never the lowest charge (a negative U), by at least 0.56 eV: 0 and -2 are equal at 3.38 eV from the valence band's edge, though their lowest states and its own aren't all on one kind of site.", "In HSE06, DD-r²SCAN, HISS and r²SCAN the level stops moving along the line before it reaches the valence band. An excited state, which an extended curve may follow, or other motions could still take it there, so this doesn't show that holes are captured slowly.", "In HSE06, DD-r²SCAN, HISS and r²SCAN the carrier changes its orbital on the defect between the minima. The curves keep to one orbital, so barriers beyond that change are less sure."]}, "run_times": ["HSE06 relaxation and search for lower electronic states in our DFT code, 3 runs (168 atoms): 15 to 26 s each on one H100.", "HSE06 in our DFT code: both charges' relaxations, the points of both curves, and the searches for lower electronic states (168 atoms): 130 s on one H100.", "HSE06 relaxation of the perfect supercell, and band edges in the primitive cell, in our DFT code (168 atoms): 27 s on one H200.", "HSE06 electron–phonon couplings with the band edges in our DFT code (168 atoms): 94 s on one H100.", "DD-r²SCAN in our DFT code: both charges' relaxations, the points of both curves, and the searches for lower electronic states (168 atoms): 216 s on one H100.", "DD-r²SCAN relaxation of the perfect supercell, and band edges in the primitive cell, in our DFT code (168 atoms): 17 s on one H200.", "HISS in our DFT code: both charges' relaxations, the points of both curves, and the searches for lower electronic states (168 atoms): 260 s on one H100.", "HISS relaxation of the perfect supercell, and band edges in the primitive cell, in our DFT code (168 atoms): 37 s on one H200.", "r²SCAN in our DFT code: both charges' relaxations, the points of both curves, and the searches for lower electronic states (168 atoms): 448 s on 32 vCPUs (Intel Xeon 6975P-C).", "r²SCAN relaxation of the perfect supercell, and band edges in the primitive cell, in our DFT code (168 atoms): 12 s on 32 vCPUs (AMD EPYC)."]}